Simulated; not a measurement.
{"subject": "Diffusion of La along the coincidence interface of Cu(111) with Ti-terminated TiN(111)", "series": ["Solutes and the host's own atoms diffusing along the coincidence interface of Cu(111) with Ti-terminated TiN(111), in which the moving element changes", "Diffusion of La along interfaces of Cu (fcc), in which the liner or cap changes"], "method": "Plane-wave PAW r²SCAN, at a cutoff of 510 eV, with no spin–orbit coupling, zero-point energy, tunnelling or entropy. The periodic cell has 147 sites and one defect, 8.8 Å from its images. Its size is fixed, as are the atoms at its second interface, 14.7 Å away through the Cu and 9.6 Å on the other side. The perfect crystal's cell has 108 sites, and meshes that are about as dense. A learned potential proposed the defect's forms and the hops between them, some of several atoms at once, from 4.5 Å into the Cu, where heights are negative, to 1.0 Å beyond the interface. The guest wasn't tried on the sites of the TiN or inside that, where it may lie lower. An optimiser of ours then relaxed on r²SCAN's forces the forms that might be lowest, and the forms and saddles of the lowest routes, aiming at 0.03 eV/Å, on 6 k-points and with a Gaussian smearing of 0.25 eV. Those runs had no spin. For some lesser hop it found only a path that stays under the route's top, and no saddle. Hops in which atoms pass from site to site in a ring round the cell were left out. Each relaxed hop was traced from end to end, in steps that move no atom by more than about 1 Å, so a short one may have no points but its ends and its top. No frequencies were calculated. Each energy is a single point on 35 k-points, with a search for lower electronic states, extrapolated from a smearing of 0.15 eV. There the program solves a few k-points and interpolates to the rest, and the search's trials take a coarser mesh. The other methods are such single points on r²SCAN's deciding structures, on 35 k-points, scaled to their own volume of Cu: PBEsol (480 eV, lengths × 0.9964) and RPBE (480 eV, lengths × 1.0269). Lengths, charges and moments are r²SCAN's. A route is a chain of hops that carries La on without end, at least partly along the named direction, and its migration barrier is its highest point over that defect's lowest form. A guest and its vacancy or extra atom travel together, within about half the cell's width, so routes on which they part are left out. Each activation energy counts from the lowest state in its own cell, so where the interface binds the mover it can have a higher one than the crystal and still carry more. An activation energy adds the cost of forming that defect from the lowest state of La in the same cell, with the host's atoms taken from or given to the perfect crystal.", "known_errors": "In random cases without a gap, a second search, twice as hard and on another potential, changed the easiest direction's value by 0.03 eV on average (2% of the mean value), and by over 0.1 eV in 4 of 32, and the other direction's by 0.02 eV on average (1% of the mean value), and by over 0.1 eV in 3 of 32. In tests, mostly of metals' grain boundaries, a new search in a cell of about twice the area changed the easiest direction's value by 0.15 eV on average (8% of the mean value), and by over 0.1 eV in 7 of 12, and the other direction's by 0.13 eV on average (6% of the mean value), and by over 0.1 eV in 3 of 11. One ordered boundary or interface at 0 K isn't a real one, which is more disordered and has many routes.", "lab_check": "This sort missed its lab check, of activation energies along wires' interfaces. Differences between liners or caps were off by 0.39 eV, or 128% of their measured size. Real liners and caps are often amorphous, and ours are crystals.", "clean_interface": {"method": "r²SCAN", "surface_cells_of_wire_and_partner": [4, 3], "angle_between_their_shortest_lattice_vectors_deg": 30.0, "wire_strain_percent": 0, "partner_principal_strains_percent": [-2.4, -2.4], "wire_thickness_A": 14.7, "partner_thickness_A": 9.6, "wire_atoms_in_a_full_layer": 12, "wire_atoms_added_at_the_interface": 0, "wires_outer_layers": [{"atoms": 12, "spacing_from_the_partners_first_layer_A": 2.27}], "pairs_across_the_interface": {"Cu-N": {"shortest_A": 3.52}, "Cu-Ti": {"shortest_A": 2.5, "within_3.5_A": {"pairs_per_nm2": 54.2, "mean_A": 2.87}}}, "work_of_separation_J_m2": 3.65, "work_of_parting_one_layer_within_the_wire_J_m2": 3.0, "found_by": "learned potentials' searches over translations and the number of the wire's atoms, with the lowest forms relaxed in r²SCAN. The orientation and termination were chosen, and the interface was kept sharp."}, "doubts": ["Some of these results are doubtful; see the notes after them."], "in_the_perfect_crystal": [{"defect": "La on a site", "searched": {"PET-MAD": {"starts": 5, "forms": 1}, "r²SCAN": {"forms": 1}}, "forms": [{"form": "A", "La": {"neighbours_A": {"Cu": [2.72, 2.72, 2.72, 2.72, 2.72, 2.72, 2.72, 2.72, 2.72, 2.72, 2.72, 2.73]}, "next_atom_beyond_those_A": 3.56, "Voronoi_volume_A3": 14.3, "from_the_nearest_Cu_site_A": 0.0, "Bader_charge_e": 1.11}, "over_the_lowest_form_eV": {"r²SCAN": 0.0}}], "lowest_form_over_the_lowest_state_of_La_here_eV": {"r²SCAN": 0.19, "PBEsol": 0.05, "RPBE": 0.13}}, {"defect": "La in place of Cu, with one Cu vacancy", "searched": {"PET-MAD": {"starts": 20, "forms": 6, "paths": 8}, "r²SCAN": {"forms": 2, "paths": 1}}, "forms": [{"form": "A", "La": {"neighbours_A": {"Cu": [2.58, 2.58, 2.58, 2.58, 2.91, 2.91, 2.91, 2.91]}, "next_atom_beyond_those_A": 3.31, "Voronoi_volume_A3": 17.0, "from_the_nearest_Cu_site_A": 1.26, "Bader_charge_e": 1.3}, "emptiest_Cu_site_before_it_was_emptied": {"neighbours_A": {"Cu": [2.53, 2.53, 2.53, 2.53, 2.53, 2.53, 2.53, 2.53, 2.53, 2.53, 2.53, 2.53]}, "next_atom_beyond_those_A": 3.58, "Voronoi_volume_A3": 11.4}, "nearest_atom_to_that_site_now_A": 1.27, "La_to_that_A": 1.27, "over_the_lowest_form_eV": {"r²SCAN": 0.0}}, {"form": "B", "La": {"neighbours_A": {"Cu": [2.71, 2.71, 2.72, 2.72, 2.72, 2.73, 2.73, 2.74, 2.74, 2.74, 2.75, 2.75]}, "next_atom_beyond_those_A": 3.54, "Voronoi_volume_A3": 14.4, "from_the_nearest_Cu_site_A": 0.04, "Bader_charge_e": 1.11}, "emptiest_Cu_site_before_it_was_emptied": {"neighbours_A": {"Cu": [2.53, 2.53, 2.53, 2.53, 2.53, 2.53, 2.53, 2.53, 2.53, 2.53, 2.53, 2.53]}, "next_atom_beyond_those_A": 3.58, "Voronoi_volume_A3": 11.4}, "nearest_atom_to_that_site_now_A": 2.31, "La_to_that_A": 4.34, "over_the_lowest_form_eV": {"r²SCAN": 1.26}}], "lowest_form_over_the_lowest_state_of_La_here_eV": {"r²SCAN": 0.0, "PBEsol": 0.0, "RPBE": 0.0}, "main_hops": [{"hop": 1, "between_forms": ["A", "B"], "atoms_that_move_A": [["Cu", 2.3], ["La", 1.23]], "La_at_the_top": {"neighbours_A": {"Cu": [2.66, 2.66, 2.68, 2.71, 2.72, 2.74, 2.79, 2.79, 2.8, 2.81, 2.81, 2.86]}, "next_atom_beyond_those_A": 3.36, "Voronoi_volume_A3": 14.7, "Bader_charge_e": 1.16}, "top_over_its_two_ends_eV": {"r²SCAN": [1.33, 0.06]}, "top_over_the_lowest_form_eV": {"r²SCAN": 1.33}}], "lowest_route_in_any_direction": {"hops_in_a_repeat": 4, "repeat_A": 2.53, "highest_hop": 1, "migration_barrier_eV": {"r²SCAN": 1.33, "PBEsol": 1.3, "RPBE": 1.12}}}, {"defect": "La as an interstitial, or on a site beside an interstitial Cu atom", "not_calculated": "The learned potential put this defect's forms, and any routes that it found, over 1 eV above another's."}], "at_the_interface": [{"defect": "La on a site", "searched": {"PET-MAD": {"starts": 20, "forms": 6}, "r²SCAN": {"forms": 2}}, "forms": [{"form": "A", "La": {"height_A": -2.4, "neighbours_A": {"Cu": [2.77, 2.77, 2.79, 2.79, 2.79, 2.8, 2.8, 2.81, 2.81, 2.94, 2.95, 2.95, 3.24, 3.24, 3.24]}, "next_atom_beyond_those_A": 3.94, "Voronoi_volume_A3": 16.4, "from_the_nearest_Cu_site_A": 0.83, "Bader_charge_e": 1.28}, "host_atoms_well_off_their_sites": 6, "over_the_lowest_form_eV": {"r²SCAN": 0.0}}]}, {"defect": "La in place of Cu, with one Cu vacancy", "searched": {"PET-MAD": {"starts": 96, "forms": 52, "paths": 818}, "r²SCAN": {"forms": 27, "paths": 24, "further_tops_looked_at": 16}}, "forms": [{"form": "A", "La": {"height_A": -2.8, "neighbours_A": {"Cu": [2.75, 2.78, 2.8, 2.88, 2.89, 2.94, 2.96, 2.96, 3.03, 3.08, 3.22, 3.23, 3.25, 3.36, 3.43]}, "next_atom_beyond_those_A": 3.46, "Voronoi_volume_A3": 18.4, "from_the_nearest_Cu_site_A": 1.05, "Bader_charge_e": 1.42}, "emptiest_Cu_site_before_it_was_emptied": {"height_A": -3.23, "neighbours_A": {"Cu": [2.5, 2.5, 2.5, 2.52, 2.52, 2.52, 2.54, 2.54, 2.54, 2.56, 2.56, 2.56]}, "next_atom_beyond_those_A": 3.57, "Voronoi_volume_A3": 11.4}, "nearest_atom_to_that_site_now_A": 1.6, "La_to_that_A": 1.6, "host_atoms_well_off_their_sites": 8, "over_the_lowest_form_eV": {"r²SCAN": 0.0}}, {"form": "B", "La": {"height_A": -2.8, "neighbours_A": {"Cu": [2.67, 2.73, 2.78, 2.81, 2.85, 2.97, 3.0, 3.06, 3.08, 3.12, 3.15, 3.26, 3.33, 3.36]}, "next_atom_beyond_those_A": 3.5, "Voronoi_volume_A3": 18.5, "from_the_nearest_Cu_site_A": 1.02, "Bader_charge_e": 1.41}, "emptiest_Cu_site_before_it_was_emptied": {"height_A": -3.22, "neighbours_A": {"Cu": [2.49, 2.5, 2.51, 2.51, 2.52, 2.53, 2.54, 2.54, 2.54, 2.56, 2.59, 2.6]}, "next_atom_beyond_those_A": 3.46, "Voronoi_volume_A3": 11.5}, "nearest_atom_to_that_site_now_A": 1.66, "La_to_that_A": 1.66, "host_atoms_well_off_their_sites": 8, "over_the_lowest_form_eV": {"r²SCAN": 0.66}}, {"form": "C", "La": {"height_A": -3.21, "neighbours_A": {"Cu": [2.59, 2.61, 2.61, 2.62, 2.87, 2.94, 3.01, 3.06, 3.12]}, "next_atom_beyond_those_A": 3.25, "Voronoi_volume_A3": 17.3, "from_the_nearest_Cu_site_A": 1.07, "Bader_charge_e": 1.33}, "emptiest_Cu_site_before_it_was_emptied": {"height_A": -3.22, "neighbours_A": {"Cu": [2.49, 2.5, 2.51, 2.51, 2.52, 2.53, 2.54, 2.54, 2.54, 2.56, 2.59, 2.6]}, "next_atom_beyond_those_A": 3.46, "Voronoi_volume_A3": 11.5}, "nearest_atom_to_that_site_now_A": 1.48, "La_to_that_A": 1.48, "over_the_lowest_form_eV": {"r²SCAN": 0.78}}, {"form": "D", "La": {"height_A": -3.2, "neighbours_A": {"Cu": [2.56, 2.59, 2.59, 2.6]}, "next_atom_beyond_those_A": 2.96, "Voronoi_volume_A3": 17.4, "from_the_nearest_Cu_site_A": 1.18}, "emptiest_Cu_site_before_it_was_emptied": {"height_A": -3.23, "neighbours_A": {"Cu": [2.5, 2.5, 2.5, 2.52, 2.52, 2.52, 2.54, 2.54, 2.54, 2.56, 2.56, 2.56]}, "next_atom_beyond_those_A": 3.57, "Voronoi_volume_A3": 11.4}, "nearest_atom_to_that_site_now_A": 1.41, "La_to_that_A": 1.41, "over_the_lowest_form_eV": {"r²SCAN": 0.97}}, {"form": "E", "La": {"height_A": -2.43, "neighbours_A": {"Cu": [2.7, 2.71, 2.8, 2.83, 2.83, 2.84, 2.85, 2.87, 2.87, 2.9, 2.93, 3.13, 3.15, 3.23, 3.24]}, "next_atom_beyond_those_A": 3.84, "Voronoi_volume_A3": 16.6, "from_the_nearest_Cu_site_A": 0.84, "Bader_charge_e": 1.3}, "emptiest_Cu_site_before_it_was_emptied": {"height_A": -3.22, "neighbours_A": {"Cu": [2.49, 2.5, 2.51, 2.51, 2.52, 2.53, 2.54, 2.54, 2.54, 2.56, 2.59, 2.6]}, "next_atom_beyond_those_A": 3.46, "Voronoi_volume_A3": 11.5}, "nearest_atom_to_that_site_now_A": 1.54, "La_to_that_A": 4.29, "host_atoms_well_off_their_sites": 7, "over_the_lowest_form_eV": {"r²SCAN": 1.16}}], "lowest_form_over_the_lowest_state_of_La_here_eV": {"r²SCAN": 0.0, "PBEsol": 0.0, "RPBE": 0.0}, "main_hops": [{"hop": 1, "between_forms": ["C", "one that isn't listed"], "atoms_that_move_A": [["Cu", 2.29], ["Cu", 2.18], ["Cu", 1.44], ["La", 1.32], ["Cu", 1.29], ["Cu", 1.13], ["Cu", 1.06], ["Cu", 1.05], ["Cu", 1.04], ["Cu", 1.0], ["Cu", 0.99], ["Cu", 0.9], ["Cu", 0.85], ["Cu", 0.81]], "La_at_the_top": {"height_A": -2.64, "neighbours_A": {"Cu": [2.65, 2.65, 2.67, 2.69, 2.74, 2.77, 2.84, 2.87, 2.88, 2.92, 3.02, 3.03, 3.03, 3.11]}, "next_atom_beyond_those_A": 3.74, "Voronoi_volume_A3": 15.4}, "top": "A saddle that converged only to 0.05 eV/Å.", "top_over_the_lowest_form_eV": {"r²SCAN": 1.22}}, {"hop": 2, "between_forms": ["D", "E"], "atoms_that_move_A": [["Cu", 2.08], ["La", 1.37], ["Cu", 1.16], ["Cu", 1.12], ["Cu", 1.12], ["Cu", 0.99], ["Cu", 0.89], ["Cu", 0.82]], "La_at_the_top": {"height_A": -2.56, "neighbours_A": {"Cu": [2.63, 2.79, 2.8, 2.83, 2.84, 2.86, 2.97, 2.99, 3.0, 3.0, 3.01, 3.14, 3.18, 3.18, 3.27]}, "next_atom_beyond_those_A": 3.85, "Voronoi_volume_A3": 17.3, "Bader_charge_e": 1.35}, "top_over_its_two_ends_eV": {"r²SCAN": [0.27, 0.09]}, "top_over_the_lowest_form_eV": {"r²SCAN": 1.24}}, {"hop": 3, "between_forms": ["one that isn't listed", "one that isn't listed"], "atoms_that_move_A": [["Cu", 1.9]], "Cu_at_the_top": {"height_A": -2.24, "neighbours_A": {"Cu": [2.33, 2.35, 2.37, 2.4, 2.43, 2.48, 2.68, 2.73, 2.86]}, "next_atom_beyond_those_A": 3.01, "Voronoi_volume_A3": 13.0, "Bader_charge_e": 0.03}, "top_over_the_lowest_form_eV": {"r²SCAN": 1.26}}, {"hop": 4, "between_forms": ["B", "C"], "atoms_that_move_A": [["Cu", 1.54], ["Cu", 1.43], ["Cu", 1.38], ["Cu", 1.36], ["Cu", 1.29], ["Cu", 1.1], ["Cu", 1.04], ["Cu", 0.96], ["Cu", 0.83]], "Cu_at_the_top": {"height_A": -0.77, "neighbours_A": {"Cu": [2.37, 2.38, 2.44, 2.47, 2.79], "Ti": [2.45, 2.49], "La": [2.65]}, "next_atom_beyond_those_A": 2.98, "Voronoi_volume_A3": 13.4, "Bader_charge_e": -0.64}, "top_over_its_two_ends_eV": {"r²SCAN": [0.63, 0.51]}, "top_over_the_lowest_form_eV": {"r²SCAN": 1.29}}], "lowest_route_along_[-101]": {"hops_in_a_repeat": 24, "repeat_A": {"[-101]": 5.05, "[1-21]": 0.0}, "highest_hop": 4, "migration_barrier_eV": {"r²SCAN": 1.29, "PBEsol": 1.23, "RPBE": 1.06}}, "lowest_route_along_[1-21]": {"hops_in_a_repeat": 24, "repeat_A": {"[-101]": 2.53, "[1-21]": 4.38}, "highest_hop": 4, "migration_barrier_eV": {"r²SCAN": 1.29, "PBEsol": 1.23, "RPBE": 1.06}}}, {"defect": "La as an interstitial, or on a site beside an interstitial Cu atom", "searched": {"PET-MAD": {"starts": 118, "forms": 23, "paths": 138}, "r²SCAN": {"forms": 2, "paths": 1, "further_tops_looked_at": 12}}, "forms": [{"form": "A", "La": {"height_A": -1.29, "neighbours_A": {"Cu": [2.59, 2.63, 2.66, 2.67, 2.71, 2.77, 2.77, 2.77, 2.78], "Ti": [2.72]}, "next_atom_beyond_those_A": 3.08, "Voronoi_volume_A3": 15.2, "from_the_nearest_Cu_site_A": 0.38, "Bader_charge_e": 0.91}, "Cu_atom_farthest_off_a_site": {"height_A": -1.71, "neighbours_A": {"Cu": [2.19, 2.27, 2.28, 2.32, 2.38, 2.38, 2.43], "La": [2.63]}, "next_atom_beyond_those_A": 2.95, "Voronoi_volume_A3": 11.1, "from_the_nearest_Cu_site_A": 1.54}, "La_to_that_A": 2.63, "host_atoms_well_off_their_sites": 3, "over_the_lowest_form_eV": {"r²SCAN": 0.0}}], "main_hops": [], "lowest_route_along_[-101]": "None was finished.", "lowest_route_along_[1-21]": "None was finished."}], "result": {"in the perfect crystal": {"carried_in_r²SCAN_by": "La in place of Cu, with one Cu vacancy", "activation_energy_eV": {"r²SCAN": 1.33, "PBEsol": 1.3, "RPBE": 1.12}}, "along [-101]": {"carried_in_r²SCAN_by": "La in place of Cu, with one Cu vacancy", "activation_energy_eV": {"r²SCAN": 1.29, "PBEsol": 1.23, "RPBE": 1.06}}, "along [1-21]": {"carried_in_r²SCAN_by": "La in place of Cu, with one Cu vacancy", "activation_energy_eV": {"r²SCAN": 1.29, "PBEsol": 1.23, "RPBE": 1.06}}, "easiest_top_over_the_lowest_state_in_the_perfect_crystal_eV": {"r²SCAN": 0.39, "PBEsol": 0.45, "RPBE": 0.14}, "easiest_direction_less_the_perfect_crystal_eV": {"r²SCAN": -0.03, "PBEsol": -0.07, "RPBE": -0.05}, "with_the_segregation_energy_counted": {"about": "That difference plus the segregation energy is the change in the activation energy of the flux of La, while it's dilute and in equilibrium with the perfect crystal. A strongly bound one soon fills its sites, and then gains less.", "easiest_direction_less_the_perfect_crystal_eV": {"r²SCAN": -0.93, "PBEsol": -0.85, "RPBE": -0.97}, "agreement": "The methods agree on the sign. In r²SCAN, PBEsol and RPBE that flux has a lower activation energy along the interface. They span 0.12 eV, or 12% of the largest."}, "log10_rates": {"about": "The common logarithm of (kT/h) exp(−E/kT), per second, with that activation energy as E. The prefactor is assumed, and entropies and correlation are left out, so it may be off by a few powers of ten.", "at_100_C": {"easiest direction": {"r²SCAN": -4.5, "PBEsol": -3.7, "RPBE": -1.4, "spread": 3.1}, "perfect crystal": {"r²SCAN": -5.1, "PBEsol": -4.7, "RPBE": -2.2, "spread": 2.9}}, "at_400_C": {"easiest direction": {"r²SCAN": 3.5, "PBEsol": 3.9, "RPBE": 5.2, "spread": 1.7}, "perfect crystal": {"r²SCAN": 3.2, "PBEsol": 3.4, "RPBE": 4.8, "spread": 1.6}}}}, "structures": {"of": "La in place of Cu, with one Cu vacancy, at the interface, relaxed in r²SCAN", "cell_A": [[7.5849, 4.3791, 0.0], [-7.5849, 4.3791, 0.0], [0.0, 0.0, 24.2582]], "interface_at_z_A": 12.13, "symbols": "N N N Ti Ti Ti N N N Ti Ti Ti N N N Ti Ti Ti Cu Cu Cu Cu Cu Cu Cu Cu Cu Cu Cu Cu Ti Ti Ti N N N Ti Ti Ti N N N Ti Ti Ti Ti Ti Ti N N N Ti Ti Ti N N N Ti Ti Ti Ti Ti Ti N N N Ti Ti Ti N N N Ti Ti Ti Cu Cu Cu Cu Cu Cu Cu Cu Cu Cu Cu Cu Cu Cu Cu Cu Cu Cu Cu Cu Cu Cu Cu Cu Cu Cu Cu Cu Cu Cu Cu Cu Cu Cu Cu Cu Cu Cu Cu Cu Cu Cu Cu Cu Cu Cu Cu Cu Cu Cu Cu Cu Cu Cu Cu Cu Cu Cu Cu Cu Cu Cu Cu Cu Cu Cu Cu Cu Cu Cu La", "lowest_form_A": [[-1.7, 2.94, 19.38], [0.83, 1.48, 19.42], [3.36, 0.02, 19.42], [2.54, 1.51, 20.56], [-2.52, 4.37, 20.56], [-0.04, 2.94, 20.56], [-4.22, 7.32, 19.38], [-1.7, 5.86, 19.42], [0.83, 4.4, 19.42], [0.01, 5.89, 20.56], [-5.05, 8.75, 20.56], [-2.57, 7.32, 20.56], [0.83, 7.32, 19.38], [3.36, 5.86, 19.42], [5.89, 4.4, 19.42], [5.06, 5.89, 20.56], [0.01, 8.75, 20.56], [2.49, 7.32, 20.56], [0.97, 2.94, 22.84], [2.03, 0.63, 22.84], [4.56, 0.86, 22.84], [-1.7, 2.94, 22.77], [-1.56, 7.32, 22.84], [-0.5, 5.01, 22.84], [2.03, 5.24, 22.84], [-4.22, 7.32, 22.77], [3.5, 7.32, 22.84], [4.56, 5.01, 22.84], [7.08, 5.24, 22.84], [0.83, 7.32, 22.77], [2.54, 1.47, 13.28], [-2.56, 4.37, 13.28], [-0.0, 2.92, 13.12], [-0.84, 1.47, 14.39], [1.68, 0.01, 14.44], [1.66, 2.93, 14.41], [3.37, 0.01, 15.66], [-1.68, 2.93, 15.63], [0.83, 1.48, 15.63], [-0.01, 0.02, 16.92], [-0.01, 2.93, 16.91], [2.52, 1.47, 16.92], [1.67, 2.94, 18.18], [-0.85, 1.47, 18.18], [1.68, 0.02, 18.19], [-0.02, 5.86, 13.28], [-5.06, 8.78, 13.31], [-2.54, 7.3, 13.31], [-3.38, 5.84, 14.45], [-0.85, 4.37, 14.4], [-0.85, 7.31, 14.45], [0.82, 4.38, 15.63], [-4.22, 7.31, 15.66], [-1.7, 5.85, 15.65], [-2.53, 4.39, 16.92], [-2.54, 7.31, 16.92], [-0.01, 5.85, 16.92], [-0.86, 7.32, 18.19], [-3.38, 5.85, 18.19], [-0.85, 4.4, 18.18], [5.04, 5.83, 13.28], [0.02, 8.74, 13.27], [2.52, 7.3, 13.31], [1.66, 5.85, 14.45], [4.2, 4.39, 14.45], [4.21, 7.3, 14.44], [5.89, 4.39, 15.65], [0.83, 7.31, 15.66], [3.36, 5.85, 15.66], [2.51, 4.39, 16.92], [2.52, 7.31, 16.93], [5.05, 5.86, 16.92], [4.2, 7.32, 18.19], [1.68, 5.85, 18.19], [4.21, 4.4, 18.19], [2.12, 2.22, 0.65], [3.36, 0.05, 0.65], [0.8, 0.04, 0.65], [-0.42, 2.27, 0.64], [3.37, 1.53, 2.72], [2.11, 3.72, 2.72], [-0.42, 3.73, 2.7], [0.84, 1.53, 2.7], [-0.42, 0.79, 4.7], [-1.71, 3.03, 4.7], [0.86, 3.03, 4.76], [2.1, 0.84, 4.79], [0.82, 0.17, 6.84], [-0.47, 2.26, 6.65], [2.09, 2.36, 6.84], [3.34, 0.13, 6.88], [1.52, 1.0, 11.04], [3.12, 1.69, 8.95], [2.5, 4.21, 8.98], [2.4, 3.19, 11.16], [1.09, -1.3, 11.08], [-0.83, 0.65, 11.05], [-2.4, 2.44, 10.98], [-0.4, 6.59, 0.65], [0.84, 4.43, 0.65], [-1.72, 4.42, 0.65], [-2.95, 6.64, 0.65], [0.85, 5.91, 2.72], [-0.43, 8.08, 2.69], [-2.95, 8.1, 2.7], [-1.69, 5.9, 2.71], [-2.96, 5.19, 4.77], [-4.2, 7.4, 4.78], [-1.69, 7.37, 4.76], [-0.41, 5.2, 4.78], [-1.64, 4.46, 6.82], [-2.96, 6.61, 6.83], [-0.41, 6.68, 6.84], [0.88, 4.52, 6.87], [-2.83, 7.8, 8.9], [-1.5, 5.84, 8.88], [0.89, 6.08, 8.93], [-0.42, 8.2, 8.92], [-1.15, 6.98, 11.06], [-1.51, 4.62, 11.04], [-4.17, 3.94, 11.06], [-3.36, 6.13, 11.09], [4.65, 6.59, 0.64], [5.89, 4.42, 0.64], [3.34, 4.42, 0.65], [2.11, 6.65, 0.65], [5.9, 5.91, 2.68], [4.61, 8.1, 2.69], [2.09, 8.11, 2.71], [3.37, 5.91, 2.7], [2.13, 5.22, 4.77], [0.84, 7.39, 4.77], [3.36, 7.4, 4.77], [4.65, 5.21, 4.75], [3.44, 4.54, 6.84], [2.08, 6.73, 6.82], [4.64, 6.74, 6.8], [5.91, 4.44, 6.79], [1.97, 8.4, 8.94], [3.3, 6.43, 8.9], [5.48, 5.65, 8.83], [4.68, 8.33, 8.92], [2.93, 5.88, 11.18], [4.57, 4.26, 11.13], [0.81, 4.98, 11.12], [0.1, 2.84, 9.33]], "top_of_the_easiest_route_A": [[-1.7, 2.94, 19.38], [0.83, 1.48, 19.42], [3.36, 0.02, 19.42], [2.54, 1.51, 20.56], [-2.52, 4.37, 20.56], [-0.04, 2.94, 20.56], [-4.22, 7.32, 19.38], [-1.7, 5.86, 19.42], [0.83, 4.4, 19.42], [0.01, 5.89, 20.56], [-5.05, 8.75, 20.56], [-2.57, 7.32, 20.56], [0.83, 7.32, 19.38], [3.36, 5.86, 19.42], [5.89, 4.4, 19.42], [5.06, 5.89, 20.56], [0.01, 8.75, 20.56], [2.49, 7.32, 20.56], [0.97, 2.94, 22.84], [2.03, 0.63, 22.84], [4.56, 0.86, 22.84], [-1.7, 2.94, 22.77], [-1.56, 7.32, 22.84], [-0.5, 5.01, 22.84], [2.03, 5.24, 22.84], [-4.22, 7.32, 22.77], [3.5, 7.32, 22.84], [4.56, 5.01, 22.84], [7.08, 5.24, 22.84], [0.83, 7.32, 22.77], [2.53, 1.48, 13.28], [-2.52, 4.39, 13.34], [-0.04, 2.91, 13.27], [-0.83, 1.45, 14.45], [1.7, -0.0, 14.41], [1.68, 2.92, 14.43], [3.37, -0.0, 15.65], [-1.68, 2.92, 15.66], [0.85, 1.46, 15.65], [0.0, 0.01, 16.92], [0.0, 2.93, 16.92], [2.53, 1.47, 16.92], [1.67, 2.93, 18.19], [-0.85, 1.47, 18.19], [1.68, 0.02, 18.19], [0.05, 5.85, 13.32], [-5.04, 8.74, 13.26], [-2.53, 7.27, 13.26], [-3.38, 5.84, 14.46], [-0.83, 4.39, 14.44], [-0.84, 7.3, 14.44], [0.85, 4.37, 15.65], [-4.21, 7.3, 15.66], [-1.68, 5.84, 15.66], [-2.53, 4.39, 16.92], [-2.53, 7.31, 16.93], [0.0, 5.85, 16.92], [-0.85, 7.31, 18.19], [-3.38, 5.85, 18.19], [-0.85, 4.4, 18.19], [5.09, 5.79, 13.3], [0.01, 8.75, 13.28], [2.53, 7.28, 13.23], [1.72, 5.83, 14.44], [4.22, 4.36, 14.44], [4.22, 7.28, 14.43], [5.91, 4.37, 15.66], [0.86, 7.31, 15.65], [3.38, 5.84, 15.65], [2.53, 4.39, 16.92], [2.53, 7.3, 16.92], [5.06, 5.84, 16.92], [4.2, 7.31, 18.19], [1.68, 5.85, 18.19], [4.21, 4.4, 18.19], [2.09, 2.24, 0.64], [3.34, 0.07, 0.64], [0.78, 0.06, 0.64], [-0.45, 2.28, 0.64], [3.3, 1.58, 2.67], [2.03, 3.75, 2.7], [-0.48, 3.76, 2.69], [0.77, 1.56, 2.7], [-0.52, 0.86, 4.74], [-1.77, 3.05, 4.73], [0.76, 3.06, 4.77], [2.02, 0.89, 4.75], [0.75, 0.21, 6.78], [-0.54, 2.34, 6.8], [1.99, 2.39, 6.85], [3.32, 0.19, 6.8], [0.74, 1.72, 8.88], [3.25, 1.64, 8.91], [1.87, 3.93, 8.91], [1.14, 3.06, 11.09], [1.78, 0.78, 10.94], [-0.54, 1.35, 11.08], [-2.33, 2.9, 11.36], [-0.43, 6.61, 0.64], [0.81, 4.44, 0.64], [-1.75, 4.44, 0.64], [-2.98, 6.67, 0.63], [0.8, 5.95, 2.68], [-0.49, 8.12, 2.69], [-3.02, 8.14, 2.7], [-1.75, 5.95, 2.67], [-3.07, 5.28, 4.68], [-4.31, 7.45, 4.76], [-1.78, 7.44, 4.76], [-0.48, 5.28, 4.69], [-1.8, 4.63, 6.6], [-3.08, 6.76, 6.82], [-0.53, 6.77, 6.82], [0.71, 4.58, 6.81], [-3.35, 8.26, 8.88], [-1.86, 6.51, 8.94], [0.7, 6.18, 8.88], [-0.4, 8.38, 8.89], [-1.83, 8.17, 10.95], [-1.22, 5.86, 11.24], [-3.43, 5.1, 11.08], [-4.12, 7.32, 11.08], [4.62, 6.61, 0.64], [5.86, 4.44, 0.65], [3.3, 4.44, 0.64], [2.08, 6.67, 0.64], [5.84, 5.94, 2.7], [4.57, 8.13, 2.69], [2.05, 8.14, 2.7], [3.32, 5.95, 2.69], [2.03, 5.27, 4.73], [0.76, 7.46, 4.74], [3.3, 7.45, 4.76], [4.55, 5.25, 4.76], [3.23, 4.58, 6.78], [2.0, 6.78, 6.77], [4.55, 6.77, 6.86], [5.77, 4.54, 6.86], [2.96, 7.44, 10.77], [3.16, 6.08, 8.79], [5.6, 5.76, 9.04], [2.05, 8.29, 8.76], [3.89, 5.28, 11.04], [1.45, 5.37, 11.06], [0.51, 7.54, 11.07], [-1.22, 3.93, 9.19]]}, "notes_on_the_results": {"doubts": ["For La in place of Cu, with one Cu vacancy, at the interface: its highest hop along [-101] moves 9 atoms at once, by 10.9 Å in all, in a cell only 8.8 Å wide, so its barrier may depend on that width.", "For La in place of Cu, with one Cu vacancy, at the interface: its highest hop along [1-21] moves 9 atoms at once, by 10.9 Å in all, in a cell only 8.8 Å wide, so its barrier may depend on that width.", "For La as an interstitial, or on a site beside an interstitial Cu atom, at the interface: in this narrow cell its displaced atoms can form a row that closes on its own image, which is no lone defect. Such forms were set aside, with the hops whose proposed paths pass them, though one such form lies 1.92 eV lower in r²SCAN, at the relaxations' settings. "]}, "run_times": ["search for forms and paths on the learned potential PET-MAD, 32 runs (107 to 148 atoms): 2 to 2,203 s each on 8 vCPUs (AMD EPYC, Intel Xeon).", "search for forms and paths on the learned potential PET-MAD, 3 runs (146 to 148 atoms): 1,389 to 2,593 s each on 16 vCPUs (AMD EPYC, Intel Xeon).", "force constants on the learned potential PET-MAD, from which DFT's optimiser starts, 26 runs (146 to 148 atoms): 40 to 392 s each on 8 vCPUs (AMD EPYC, Intel Xeon).", "r²SCAN relaxations of forms, paths and saddles in the DFT code, 36 runs (146 to 148 atoms): 15 to 307 s each on one H100.", "r²SCAN single point, with a search for lower electronic states, in the DFT code, 16 runs (107 to 148 atoms): 38 to 61 s each on one H100.", "PBEsol stresses of the perfect crystal, for its lattice, in the DFT code (1 atoms): 4 s on 16 vCPUs (AMD EPYC).", "PBEsol single point, with a search for lower electronic states, in the DFT code, 9 runs (107 to 148 atoms): 25 to 37 s each on one H100.", "RPBE stresses of the perfect crystal, for its lattice, in the DFT code (1 atoms): 5 s on 16 vCPUs (AMD EPYC).", "RPBE single point, with a search for lower electronic states, in the DFT code, 9 runs (107 to 148 atoms): 26 to 50 s each on one H100.", "r²SCAN single point, with a search for lower electronic states, in the DFT code (147 atoms): 46 s on one H200.", "PBEsol single point, with a search for lower electronic states, in the DFT code (147 atoms): 26 s on one H200.", "RPBE single point, with a search for lower electronic states, in the DFT code (147 atoms): 28 s on one H200.", "r²SCAN relaxations of forms, paths and saddles in the DFT code, 4 runs (107 to 108 atoms): 238 to 564 s each on 8 vCPUs (AMD EPYC 9755)."]}